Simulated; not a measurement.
{"formula": "Sr6Au5Sn", "space_group": "Immm", "property": "Bader charges", "method": {"name": "r²SCAN, with Bader's analysis of the density", "program": "our DFT code", "known_error": "In our tests on over 100 crystals, our DFT code's and VASP's mean charges of an element differed by 0.01 e in the median, and by about 0.3 e at most, in perchlorates, where our DFT code's match a calculation with all the electrons."}, "notes": ["A Bader charge is not an oxidation state: in a salt it's usually smaller, and in an alloy it also counts how the atoms share the space.", "Our own script averages the atoms' charges, and gives any maximum of the density on a bond between two like atoms of a non-metal or metalloid to those atoms.", "Electrons between the atoms, as in an electride, count as an atom's unless the density has a maximum there.", "The values leave out spin–orbit coupling."], "values": {"mean_charges_e": {"Sr": 1.36, "Au": -1.33, "Sn": -1.51}, "mean_basin_volumes_Å3": {"Sr": 19.8, "Au": 36.6, "Sn": 41.6}}, "structure": {"cell": {"a": 5.395, "b": 7.81, "c": 16.316}, "sites": [["Sr", "4g", 0, 0.242, 0], ["Sr", "8l", 0, 0.2524, 0.3314], ["Au", "2b", 0, 0.5, 0.5], ["Au", "4i", 0, 0, 0.1669], ["Au", "4j", 0.5, 0, 0.336], ["Sn", "2c", 0.5, 0.5, 0]], "relaxed_in": "r²SCAN", "starting_structure": "a calculated one from the Alexandria database"}, "ground_state": {"method": "r²SCAN", "program": "our DFT code", "energy_above_hull_meV_per_atom": 67, "magnetic_order": "none"}, "run_times": {"this_property": ["Our DFT code, r²SCAN single point with Bader charges (12 atoms, 243 k-points): 36 s on 4 vCPUs (AMD EPYC)."]}}